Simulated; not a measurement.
{"formula": "AlV2Se4", "space_group": "Fd-3m", "property": "Bader charges", "method": {"name": "r²SCAN, with Bader's analysis of the density", "program": "our DFT code", "known_error": "In our tests on over 100 crystals, our DFT code's and VASP's mean charges of an element differed by 0.01 e in the median, and by about 0.3 e at most, in perchlorates, where our DFT code's match a calculation with all the electrons."}, "notes": ["A Bader charge is not an oxidation state: in a salt it's usually smaller, and in an alloy it also counts how the atoms share the space.", "Our own script averages the atoms' charges, and gives any maximum of the density on a bond between two like atoms of a non-metal or metalloid to those atoms.", "Electrons between the atoms, as in an electride, count as an atom's unless the density has a maximum there.", "The remaining notes are on the crystal's structure and ground state.", "Without a U, r²SCAN can turn an insulating sulfide or selenide with moments into a metal, as r²SCAN did GaV₄S₈ in our tests, though most such metals had no gap in HSE06 either.", "r²SCAN can give a metal moments that are too large, or that the real one lacks, and can choose the wrong order."], "structure": {"origin_choice": 2, "cell": {"a": 10.608}, "sites": [["Al", "8a", 0.125, 0.125, 0.125], ["V", "16d", 0.5, 0.5, 0.5], ["Se", "32e", 0.2557, 0.2557, 0.2557]], "relaxed_in": "r²SCAN", "starting_structure": "a calculated one from the Alexandria database"}, "values": {"mean_charges_e": {"Al": 2.21, "V": 1.35, "Se": -1.23}, "mean_basin_volumes_Å3": {"Al": 6.6, "V": 11.2, "Se": 30.1}}, "ground_state": {"method": "r²SCAN", "program": "our DFT code", "energy_above_hull_meV_per_atom": 31, "magnetic_order": "antiferromagnetic"}, "run_times": {"this_property": ["Our DFT code, r²SCAN single point with Bader charges (28 atoms, 216 k-points, spin-polarised): 73 s on 16 vCPUs (AMD EPYC)."]}}